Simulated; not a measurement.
{"formula": "YFeGe2O7", "space_group": "C2/m", "property": "electric field gradients and quadrupole couplings", "method": {"name": "r²SCAN+U (U = 2.5 eV on Fe)", "program": "dft", "known_error": "In our tests on 74 crystals, none a known magnet or with a U, 83 quadrupole couplings lay typically 10% from the measured ones, but small ones can be far off, and in four salts with nearly degenerate d orbitals Fe's Mössbauer splittings were mostly 1.6 to 3 times too large."}, "notes": ["The gradients are for atoms at rest. Vzz is the tensor's principal value of largest size. A coupling is the size of eQVzz/h, for the isotope's tabulated quadrupole moment Q (Stone, IAEA, INDC(NDS)-0833, 2021). A site's number counts its element's sites in the structure's order.", "The gradients are those of the magnetic state, whose order, uneven filling of the orbitals or slight distortion can give a site a gradient or an asymmetry that the structure's symmetry forbids. Where it makes a site's atoms differ, the largest is given. An NQR line leaves out the hyperfine field of that order, which would split it.", "The remaining notes are on the crystal's structure and ground state.", "In our tests on oxides, the gap in r²SCAN with a U missed measured ones by 0.5 eV on average, and was about as often too wide as too narrow.", "r²SCAN+U can choose the wrong magnetic order, or give one to a crystal that really has none."], "structure": {"cell": {"a": 10.761, "b": 8.515, "c": 6.712, "beta": 117.64}, "sites": [["Y", "4g", 0, 0.2112, 0], ["Fe", "4h", 0, 0.3029, 0.5], ["Ge", "4i", 0.2211, 0, 0.516], ["Ge", "4i", 0.3006, 0, 0.0707], ["O", "4i", 0.1303, 0, 0.0297], ["O", "4i", 0.3167, 0, 0.8142], ["O", "4i", 0.3682, 0, 0.4648], ["O", "8j", 0.1122, 0.3217, 0.8297], ["O", "8j", 0.1125, 0.1649, 0.4036]], "relaxed_in": "r²SCAN+U (U = 2.5 eV on Fe)", "starting_structure": "a measured one from the Crystallography Open Database"}, "values": {"sites": {"Y": {"Vzz_1e21_V_per_m2": -15.2, "asymmetry": 0.67}, "Fe": {"Vzz_1e21_V_per_m2": -4.93, "asymmetry": 0.45}, "Ge1": {"Vzz_1e21_V_per_m2": 5.87, "asymmetry": 0.5, "isotope": "73Ge", "quadrupole_coupling_size_MHz": 27.8, "highest_NQR_line_MHz": 4.55}, "Ge2": {"Vzz_1e21_V_per_m2": 10.9, "asymmetry": 0.02, "isotope": "73Ge", "quadrupole_coupling_size_MHz": 51.8, "highest_NQR_line_MHz": 8.63}, "O1": {"Vzz_1e21_V_per_m2": 9.04, "asymmetry": 0.24, "Vzz_axis": "towards a neighbouring Ge", "isotope": "17O", "quadrupole_coupling_size_MHz": 5.6, "highest_NQR_line_MHz": 1.66}, "O2": {"Vzz_1e21_V_per_m2": 10.4, "asymmetry": 0.4, "Vzz_axis": "at 14° to its shortest bond (to Ge)", "isotope": "17O", "quadrupole_coupling_size_MHz": 6.47, "highest_NQR_line_MHz": 1.88}, "O3": {"Vzz_1e21_V_per_m2": 8.82, "asymmetry": 0.57, "Vzz_axis": "towards a neighbouring Ge", "isotope": "17O", "quadrupole_coupling_size_MHz": 5.46, "highest_NQR_line_MHz": 1.55}, "O4": {"Vzz_1e21_V_per_m2": 7.93, "asymmetry": 0.29, "Vzz_axis": "towards a neighbouring Ge", "isotope": "17O", "quadrupole_coupling_size_MHz": 4.91, "highest_NQR_line_MHz": 1.45}, "O5": {"Vzz_1e21_V_per_m2": 9.53, "asymmetry": 0.61, "Vzz_axis": "towards a neighbouring Ge", "isotope": "17O", "quadrupole_coupling_size_MHz": 5.9, "highest_NQR_line_MHz": 1.66}}}, "ground_state": {"method": "r²SCAN+U", "program": "dft", "energy_above_hull_meV_per_atom": 24, "magnetic_order": "antiferromagnetic"}, "notes_on_the_results": {"notes": ["By Löwdin's projections, O1's p orbital along the axis of Vzz holds 1.54 electrons, and the two across it 1.76 each on average; O2's p orbital along the axis of Vzz holds 1.51 electrons, and the two across it 1.79 each on average; O5's p orbital along the axis of Vzz holds 1.55 electrons, and the two across it 1.78 each on average. These counts move charge from anions to cations, so they compare only between sites with like neighbours, and to about 0.03 electron. In our tests such counts followed large changes of a gradient, but not always those of about 10%.", "The remaining notes are on the crystal's structure and ground state.", "The crystal's relaxation began in space group P2_1/m with 44 atoms in the primitive cell, and ended within 0.03 Å of the higher symmetry of space group C2/m."]}, "run_times": {"this_property": ["r²SCAN+U single point with electric field gradients (88 atoms, 36 k-points, spin-polarised): 1.9 min on 16 vCPUs (AMD EPYC).", "r²SCAN+U single point (88 atoms, 36 k-points, spin-polarised): 3.5 min on 16 vCPUs (AMD EPYC).", "Together these used 86 vCPU-minutes."]}}